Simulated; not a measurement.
{"formula": "KCuBr2F", "space_group": "P2_1/m", "property": "relaxed structure and formation energy", "method": {"name": "r²SCAN+rVV10", "program": "dft"}, "notes": ["A learned potential took the relaxation's first steps, and DFT finished it. No distortion of lower symmetry was looked for, except any that an order of spins or orbitals brings, so the crystal may be unstable against one.", "The hull is built from a list of measured and predicted phases of these elements, in the same method. Most of those were relaxed by a learned potential and then loosely by DFT, which in a few left the potential's cell as it was.", "In our tests the cohesive energies of 22 transition metals missed by 0.4 eV per atom on average, and a compound carries its elements' errors in proportion.", "A label such as Br1 counts that element's sites, in the structure's order.", "The formation energy is relative to bcc K, fcc Cu, solid Br₂ and F₂ molecules.", "Our list of phases has no other structure of this formula, so none was compared.", "Its gap is called direct or indirect in the zone of the magnetic cell, which is twice as large as the crystal's primitive cell and folds its bands.", "Without a U, the gap in r²SCAN+rVV10 of a compound with moments on an open d shell can be several times too narrow.", "r²SCAN+rVV10 can choose the wrong magnetic order, or give one to a crystal that really has none."], "caution": "Some of these results are doubtful; see the notes after them.", "values": {"formation_energy_eV_per_atom": -1.464, "energy_above_hull_meV_per_atom": 43, "cohesive_energy_eV_per_atom": 3.25, "band_gap_eV": 0.59, "gap_is_direct": true, "least_direct_gap_eV": 0.59, "density_g_per_cm3": 4.1, "volume_Å3_per_atom": 22.81, "magnetic_order": "antiferromagnetic", "kind_of_order_is_decided_in_this_method": true, "net_moment_μB_per_formula_unit": 0.0, "dimensions_of_bonding": 3, "is_polar": false, "nearest_neighbours_Å": {"Cu–F": 1.85, "Cu–Br": 2.35, "K–F": 2.55}, "neighbours": {"K": "3 F (2 at 2.55 and 1 at 2.95 Å, the nearest two 112° apart) and 7 Br at 3.35 to 3.65 Å", "Cu": "1 F at 1.85 Å and 5 Br (1 at 2.35, 2 at 2.52 and 2 at 3.14 Å) [CuFBr₅ octahedron, uneven bonds, angles 80 to 114°]", "Br1": "2 Cu at 2.52 Å (114° apart) and 3 K (1 at 3.35 and 2 at 3.41 Å)", "Br2": "3 Cu (1 at 2.35 and 2 at 3.14 Å) and 3 K (1 at 3.45 and 2 at 3.56 Å)", "F": "1 Cu at 1.85 Å and 3 K (2 at 2.55 and 1 at 2.95 Å)"}, "shortest_distances_of_other_pairs_Å": {"K–Cu": 3.68, "Cu–Cu": 3.97}, "lowest_mixture_of_other_formulas": [{"formula": "KCuBr3", "space_group": "P2_1/c", "share_of_atoms": 0.667, "formation_energy_eV_per_atom": -1.048, "structure_is_by_analogy": true}, {"formula": "KCuF3", "space_group": "I4/mcm", "share_of_atoms": 0.333, "formation_energy_eV_per_atom": -2.425, "structure_is_from": "the Materials Project"}], "energy_above_that_mixture_meV_per_atom": 43}, "structure": {"cell": {"a": 6.965, "b": 4.235, "c": 8.071, "beta": 106.6}, "sites": [["K", "2e", 0.1089, 0.25, 0.3245], ["Cu", "2e", 0.3722, 0.25, 0.7897], ["Br", "2e", 0.6037, 0.25, 0.3736], ["Br", "2e", 0.7113, 0.25, 0.9526], ["F", "2e", 0.0988, 0.25, 0.688]], "relaxed_in": "r²SCAN+rVV10", "before_relaxation": {"source": "a calculated one from the Alexandria database", "space_group": "P2_1/m", "cell": {"a": 6.94, "b": 4.635, "c": 8.39, "beta": 105.43}, "sites": [["K", "2e", 0.0566, 0.25, 0.312], ["Cu", "2e", 0.4129, 0.25, 0.748], ["Br", "2e", 0.5705, 0.25, 0.3604], ["Br", "2e", 0.7389, 0.25, 0.9169], ["F", "2e", 0.1328, 0.25, 0.6553]]}}, "notes_on_the_results": {"notes": ["The crystal's relaxation moved far from the starting structure.", "Through its 5 Br and 1 F, Cu shares edges with 4 Cu. That count leaves out K."], "on_the_method": {"known_error": "On compounds with a large volume per atom in our tests, it missed measured formation enthalpies by 0.06 eV per atom and volumes by 1.7% on average. Its competing phases and elements may have used any of our builds. Put on one zero, their energies agreed within 0.13 meV per atom in nine of ten, but about one magnetic run in fifty ended in another state."}}, "run_times": {"relaxation_and_ground_state": ["The learned potential PET-MAD, first guess at the structure, which DFT may not use (10 atoms): 10 s on 4 vCPUs (Intel Xeon).", "r²SCAN+rVV10 single point, 4 runs (10 atoms): from 11 s (80 k-points, light settings) to 27 s (80 k-points, spin-polarised, light settings) on 4 vCPUs (Intel Xeon), summing to 73 s.", "r²SCAN+rVV10 single point, 20 runs (spin-polarised): from 8 s (10 atoms, 100 k-points, light settings) to 29 s (10 atoms, 168 k-points) on 16 vCPUs (Intel Xeon), summing to 4.7 min.", "r²SCAN+rVV10 relaxation, 2 runs (10 atoms, 80 k-points, spin-polarised): 7 s (2 steps) and 28 s (8 steps) on 16 vCPUs.", "r²SCAN+rVV10 single point with band energies, 2 runs (20 atoms, 84 k-points, spin-polarised): 33 s (bands at 31 k-points) and 63 s (bands at 117 k-points) on 16 vCPUs (Intel Xeon).", "Together these used 1.9 vCPU-hours."]}}